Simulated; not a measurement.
{"formula": "Ba2ScAg3Sb4", "space_group": "P-4m2", "property": "plasma frequency and Fermi velocity", "method": {"name": "r²SCAN+rVV10", "program": "The DFT code and BoltzTraP2 26.3.1", "known_error": "In our tests on 28 metals, its plasma frequencies missed the measured ones by 13% in the median and were mostly too high, most of all in the magnets Fe and FeSn, at 1.7 and 2.6 times the measured."}, "notes": ["BoltzTraP2 interpolated the bands from 1260 irreducible k-points. The sums over the Fermi surface are at 300 K, without spin–orbit coupling. The plasma frequency is Drude's, unscreened. All electrons are taken to have one mean free path λ, which isn't calculated. Correlations that make electrons heavier are left out.", "These are the figures of the magnetic order that is given, and can change much with that order."], "caution": "The crystal's structure or ground state is in some doubt; see the notes after the results.", "structure": {"cell": {"a": 4.886, "c": 11.606}, "sites": [["Ba", "2g", 0, 0.5, 0.2699], ["Sc", "1a", 0, 0, 0], ["Ag", "1b", 0.5, 0.5, 0], ["Ag", "2g", 0, 0.5, 0.6257], ["Sb", "1c", 0.5, 0.5, 0.5], ["Sb", "1d", 0, 0, 0.5], ["Sb", "2g", 0, 0.5, 0.8646]], "relaxed_in": "r²SCAN+rVV10", "starting_structure": "a calculated one from the Alexandria database"}, "values": {"plasma_frequency_eV": 3.58, "rms_fermi_velocity_1e5_m_per_s": 5.48, "resistivity_times_mean_free_path_1e-16_ohm_m2": 29.5, "lowest_plasma_frequency_eV": 0.87, "highest_plasma_frequency_eV": 4.34, "resistivity_times_mean_free_path_along_best_axis_1e-16_ohm_m2": 21.1, "resistivity_times_mean_free_path_along_worst_axis_1e-16_ohm_m2": 141, "spin_polarisation_of_current_percent": -20}, "ground_state": {"method": "r²SCAN+rVV10", "program": "dft", "energy_above_hull_meV_per_atom": 94, "magnetic_order": "ferromagnetic", "kind_of_order_is_decided_in_this_method": false}, "notes_on_the_results": {"notes": ["The plasma frequency is 4.34 eV in the ab plane and 0.87 along c, with a root mean square of 3.58.", "The resistivity times λ is 21.1 × 10⁻¹⁶ Ω m² in the ab plane and 141 along c, with a harmonic mean of 29.5.", "The mean plasma frequency is 2.26 eV for the majority spin and 2.78 eV for the minority spin, which add in squares. In these sums the two spins have 0.32 and 0.14 states per eV and atom, with root-mean-square velocities of 4.14 and 7.72 × 10⁵ m/s. With one relaxation time, the current's spin polarisation is 20%, in favour of the minority spin.", "The remaining notes are on the crystal's structure and ground state.", "The magnetic order is undecided, since the lowest states are too close to rank with confidence. DFT often gives a metal weak moments that the real one lacks, so this one's may not be real."]}, "run_times": {"this_property": ["r²SCAN+rVV10 single point with band energies, 10 runs (10 atoms, 392 k-points, spin-polarised): from 21 s (bands at 40 k-points) to 1.8 min (bands at 630 k-points) on 16 vCPUs, summing to 12 min.", "BoltzTraP2, band interpolation and Boltzmann transport, 5 runs (10 atoms, 7 bands): from 7 s (40 irreducible k-points) to 15 s (1,260 irreducible k-points) on 4 vCPUs (AMD EPYC), summing to 45 s.", "Together these used 3.2 vCPU-hours."]}}